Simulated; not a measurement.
{"formula": "NiPd3Sn2", "space_group": "Ibam", "property": "electric field gradients and quadrupole couplings", "method": {"name": "r²SCAN", "program": "our DFT code", "known_error": "In our tests on 74 crystals, 83 quadrupole couplings of various elements lay typically 10% from the measured ones, and within 25% four times in five, though small ones can be far off."}, "notes": ["The gradients are for atoms at rest. Vzz is the tensor's principal value of largest size. A coupling is the size of eQVzz/h, for the isotope's tabulated quadrupole moment Q (Stone, IAEA, INDC(NDS)-0833, 2021). A site's number counts its element's sites in the structure's order.", "Spin–orbit coupling is left out, which can move the gradients at and beside Sn. In our tests it moved some heavy elements' by next to nothing, and Bi's in Bi₂Se₃ by over half.", "The gradient at Ni is less sure than the known error says. In our repeats of gradients over 0.3 × 10²¹ V/m² that passed our other checks, our DFT code's and VASP's sizes differed by over a quarter at 17 of 48 sites of Ni and 12 of 44 of Ir, against 4% of all others."], "caution": "Some of these results are doubtful; see the notes after them.", "values": {"sites": {"Ni": {"Vzz_1e21_V_per_m2": 2.41, "asymmetry": 0.81, "Vzz_axis": "along b", "isotope": "61Ni", "quadrupole_coupling_size_MHz": 9.43, "highest_NQR_line_MHz": 5.2}, "Pd1": {"Vzz_1e21_V_per_m2": 3.83, "asymmetry": 0.62, "isotope": "105Pd", "quadrupole_coupling_size_MHz": 61.1, "highest_NQR_line_MHz": 17.2}, "Pd2": {"Vzz_1e21_V_per_m2": -5.07, "asymmetry": 0.01, "isotope": "105Pd", "quadrupole_coupling_size_MHz": 80.9, "highest_NQR_line_MHz": 24.3}, "Sn": {"Vzz_1e21_V_per_m2": -7.56, "asymmetry": 0.11}}}, "structure": {"cell": {"a": 5.465, "b": 13.416, "c": 5.488}, "sites": [["Ni", "4a", 0, 0, 0.25], ["Pd", "4b", 0.5, 0, 0.25], ["Pd", "8j", 0.24, 0.3275, 0], ["Sn", "8j", 0.2303, 0.1313, 0]], "relaxed_in": "r²SCAN", "starting_structure": "a calculated one from the Alexandria database"}, "ground_state": {"method": "r²SCAN", "program": "our DFT code", "energy_above_hull_meV_per_atom": 61, "magnetic_order": "none"}, "notes_on_the_results": {"notes": ["By Löwdin's projections, Ni's d orbitals hold 8.96 electrons, and dxy + dx²−y² − (dxz + dyz)/2 − dz² is +0.02, with z along the axis of Vzz. These counts move charge from anions to cations, so they compare only between sites with like neighbours, and to about 0.03 electron. A positive imbalance makes Vzz more positive, but uneven p orbitals, which aren't counted, often outweigh it.", "The gradient at Pd1 and Pd2 is what is left of large parts that cancel. In our repeats of gradients over 0.3 × 10²¹ V/m² that passed our other checks, our DFT code's and VASP's sizes differed by over a quarter at 3 of 36 sites of Pd and 12 of 55 of Pt.", "At Pd1, Pd2 and Sn, a coarser mesh of k-points may change the gradient by up to a quarter, or by 0.04 × 10²¹ V/m² where it is small.", "Where the asymmetry is near 1, Vzz's sign and axis say little."]}, "run_times": {"this_property": ["Our DFT code, r²SCAN single point with electric field gradients, 2 runs (12 atoms): 20 s (480 k-points) and 40 s (960 k-points) on 16 vCPUs (Intel Xeon).", "Our DFT code, r²SCAN single point (12 atoms, 480 k-points): 12 s on 16 vCPUs (AMD EPYC).", "Together these used 19 vCPU-minutes."]}}